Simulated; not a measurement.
{"formula": "Zr2PdCu", "space_group": "P4/mmm", "property": "orbital make-up of the electronic states", "method": {"name": "r²SCAN, with Löwdin's projections of the states", "program": "our DFT code", "known_error": "In our tests on 61 crystals, our DFT code and VASP agreed within 0.05 eV on a centre and 1 point on a share nine times in ten, but another choice of orbitals often changes a share by 10 to 60% of itself, and typically moves a centre by 0.1 eV, or by 0.3 for an early metal's d and 0.7 for a metal's p."}, "notes": ["Our DFT code projects the states on free atoms' orbitals, made orthogonal by Löwdin's method, and our own script averages over energy, so counts and shares are approximate.", "A shell's centre is the mean energy of the middle 80% of its filled states, over all its element's atoms, and its marks are the means around their 10% and 90% points. Its count includes its share of the bonds, so a formally empty shell has one too.", "Energies are from the Fermi level, and states are counted down to −12 eV, or −17 for Zr 4d. A shell may have gaps between its marks, so its centre is a mean and needn't be a level. Weight in a distant band can pull a mark far out, and the centre too.", "Densities of states are of both spins, and are converged to about 5%, except beside narrow peaks and in dips. Those at the Fermi level are averaged over about 0.1 eV, so beside a steep edge they take in its tail.", "The rest of the states lies in shells that aren't named, such as most elements' outer s, or in no orbital, as between the atoms. Most metals' empty p shells aren't projected on, so their neighbours' counts and shares take in part of that weight."], "caution": "The crystal's structure or ground state is in some doubt; see the notes after the results.", "structure": {"cell": {"a": 4.597, "c": 3.408}, "sites": [["Zr", "2e", 0, 0.5, 0.5], ["Pd", "1a", 0, 0, 0], ["Cu", "1c", 0.5, 0.5, 0]], "relaxed_in": "r²SCAN", "starting_structure": "a calculated one from the Alexandria database"}, "values": {"filled_shells": {"Zr 4d": {"electrons_per_atom": 3.1, "centre_eV": -2.16, "lower_mark_eV": -4.6, "upper_mark_eV": -0.2}, "Pd 4d": {"electrons_per_atom": 9.2, "centre_eV": -3.97, "lower_mark_eV": -4.8, "upper_mark_eV": -2.5}, "Cu 3d": {"electrons_per_atom": 9.7, "centre_eV": -3.24, "lower_mark_eV": -4.0, "upper_mark_eV": -2.4}}, "states_at_the_fermi_level_per_eV_per_atom": 0.94, "mean_states_per_eV_per_atom_in_ranges_from_the_fermi_level": {"−1.5 to 0 eV": 0.74, "−0.3 to 0 eV": 0.98, "0 to 0.3 eV": 0.85, "0 to 1.5 eV": 0.95}, "shares_at_the_fermi_level_percent": {"Zr 4d": 72, "Pd 4d": 8, "Cu 3d": 5, "the rest": 15}, "states_at_the_fermi_level_per_eV_per_atom_of_its_element": {"Zr 4d": 1.35, "Pd 4d": 0.29, "Cu 3d": 0.19}}, "ground_state": {"method": "r²SCAN", "program": "our DFT code", "energy_above_hull_meV_per_atom": 90, "magnetic_order": "antiferromagnetic", "kind_of_order_is_decided_in_this_method": false}, "notes_on_the_results": {"notes": ["Within 1.5 eV of the Fermi level the density of states, per eV and atom and averaged over about 0.1 eV, is highest (1.20) at +0.50 eV. Within 1.5 eV of the Fermi level it is lowest (0.46) at the lower end of that range.", "The remaining notes are on the crystal's structure and ground state.", "The magnetic order is undecided, since the lowest states are too close to rank with confidence. DFT often gives a metal weak moments that the real one lacks, so this one's may not be real."]}, "run_times": {"this_property": ["Our DFT code, r²SCAN single point with density of states (8 atoms, 320 k-points, 1,960-point k-mesh for the density of states, spin-polarised): 34 s on 16 vCPUs (Intel Xeon)."]}}